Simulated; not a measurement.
{"formula": "La2ZnRuO6", "space_group": "R-3", "property": "electronic permittivity and Born charges", "method": {"name": "HSE06 perturbation theory, with the ions held, on the structure from r²SCAN, in its magnetic order", "program": "dft", "known_error": "In our tests of HSE06 on 15 magnetic insulators, beside four in which it gave no value or didn't finish, the electronic permittivity was typically 6% from the measured one, and no crystal's mean error was much over 10%, except in two compounds of Eu, whose values were 20 and 51% too high, but no tested crystal had a moment on a 4d or 5d metal."}, "notes": ["The indices and the reflectance, at normal incidence, hold well below the gap and above the vibrations, and the polarisability is by Clausius and Mossotti's relation. A single permittivity is a mean over directions, and the single index and the reflectance follow from the mean electronic permittivity. The principal indices are listed lowest first, and the birefringence is their spread.", "Tensors have x along a and y in the plane of a and b, and a Born tensor is that of the atom at its site's listed position, with a row for each direction of the field.", "The structure's stability wasn't tested in HSE06.", "The remaining notes are on the crystal's structure and ground state.", "r²SCAN can choose the wrong magnetic order, or give one to a crystal that really has none."], "caution": "Some of these results are doubtful; see the notes after them.", "structure": {"cell": {"a": 5.707, "c": 13.172}, "sites": [["La", "6c", 0, 0, 0.2519], ["Zn", "3a", 0, 0, 0], ["Ru", "3b", 0, 0, 0.5], ["O", "18f", 0.0057, 0.4224, 0.2482]], "relaxed_in": "r²SCAN", "starting_structure": "a calculated one from the Alexandria database"}, "values": {"electronic_permittivity": 5.32, "refractive_index": 2.31, "principal_refractive_indices": [2.271, 2.325, 2.325], "birefringence": 0.054, "reflectance_below_the_gap": 0.156, "electronic_polarisability_Å3_per_formula_unit": 17.5, "electronic_permittivity_tensor": [[5.41, 0, 0], [0, 5.41, 0], [0, 0, 5.16]], "born_charges_e": [{"site": "La", "mean": 4.28, "tensor": [[4.42, 0.27, 0], [-0.27, 4.42, 0], [0, 0, 4.0]]}, {"site": "Zn", "mean": 2.92, "tensor": [[2.99, -0.28, 0], [0.28, 2.99, 0], [0, 0, 2.77]]}, {"site": "Ru", "mean": 4.1, "tensor": [[4.48, -0.14, 0], [0.14, 4.48, 0], [0, 0, 3.35]]}, {"site": "O", "mean": -2.6, "tensor": [[-2.48, -0.4, 0.44], [-0.36, -2.96, 0.52], [0.47, 0.7, -2.35]]}]}, "ground_state": {"method": "r²SCAN", "program": "dft", "energy_above_hull_meV_per_atom": 11, "magnetic_order": "ferromagnetic"}, "notes_on_the_results": {"notes": ["Where the gap without exact exchange is narrow or closed, as it is here, HSE06's electronic permittivity can be far off.", "The remaining notes are on the crystal's structure and ground state.", "Without a U, the gap in r²SCAN of a compound with moments on an open d shell can be several times too narrow.", "The ground state leaves out spin–orbit coupling, which is strong on Ru, and can change or remove the moments, and with them the order and any gap."]}, "run_times": {"this_property": ["HSE06 single point (10 atoms, 4×4×4 k-mesh, spin-polarised): 22 s on 16 vCPUs (Intel Xeon).", "HSE06 DFPT permittivity and Born charges with their ground state (10 atoms, 4×4×4 k-mesh, further k-points of its own for the field's response, spin-polarised): 3.5 min on 16 vCPUs (AMD EPYC).", "Together these used 61 vCPU-minutes."]}}